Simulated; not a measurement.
{"formula": "LiZn4As3", "space_group": "R-3m", "property": "band gap", "method": {"name": "HSE06, without phonons or spin–orbit coupling, but for the values that name the coupling", "program": "dft", "known_error": "In our tests on 27 semiconductors to which it gave under 1 eV, HSE06 missed the measured gap by 0.2 eV on average."}, "notes": ["In our tests on 16 gaps under 4 eV, HSE06 with the coupling was 0.2 eV narrower than measured on average, and it can be 1 eV narrower in an ionic crystal.", "Coordinates of k are in the reciprocal axes of the conventional cell."], "values": {"band_gap_eV": 0.7, "gap_type": "indirect", "valence_top_at": "Γ", "conduction_bottom_at": "zone-boundary point k = (0.5, 0, 0.5)", "least_direct_gap_eV": 0.95, "least_direct_gap_at": "Γ", "band_gap_with_spin_orbit_eV": 0.61}, "structure": {"cell": {"a": 4.112, "c": 31.199}, "sites": [["Li", "3a", 0, 0, 0], ["Zn", "6c", 0, 0, 0.2012], ["Zn", "6c", 0, 0, 0.4036], ["As", "3b", 0, 0, 0.5], ["As", "6c", 0, 0, 0.2797]], "relaxed_in": "r²SCAN", "starting_structure": "a calculated one, made by putting other elements into a structure from the Materials Project or the Crystallography Open Database and relaxing it with the learned potential PET-OMat"}, "ground_state": {"method": "r²SCAN", "program": "dft", "energy_above_hull_meV_per_atom": 29, "band_gap_eV": 0.35, "magnetic_order": "none"}, "notes_on_the_results": {"notes": ["The gap with spin–orbit coupling is HSE06's, less the 0.09 eV that the coupling takes from the gap in r²SCAN on this structure."]}, "run_times": {"this_property": ["HSE06 single point with band energies (8 atoms, 98 k-points, bands at 2 k-points): 28 s on 16 vCPUs (Intel Xeon).", "r²SCAN+SOC single point with band energies (8 atoms, 98 k-points, with a search for the band edges over many further k-points): 14 s on 16 vCPUs (Intel Xeon).", "Together these used 11 vCPU-minutes.", "Of these, the runs added for a study of the band edges with spin–orbit coupling (methods run: r²SCAN+SOC) used 3.7 vCPU-minutes.", "A calculation may also rest on runs that weren't added for it."]}}